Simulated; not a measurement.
{"formula": "SrHfWO6", "space_group": "P-31c", "property": "electric field gradients and quadrupole couplings", "method": {"name": "r²SCAN", "program": "dft", "known_error": "In our tests on 74 crystals, 83 quadrupole couplings of various elements lay typically 10% from the measured ones, and within 25% four times in five, though small ones can be far off."}, "notes": ["The gradients are for atoms at rest. Vzz is the tensor's principal value of largest size. A coupling is the size of eQVzz/h, for the isotope's tabulated quadrupole moment Q (Stone, IAEA, INDC(NDS)-0833, 2021).", "Spin–orbit coupling is left out, which can move the gradients at and beside Hf and W. In our tests it moved some heavy elements' by next to nothing, and Bi's in Bi₂Se₃ by over half.", "We haven't compared a gradient at W with measurement, so the known error doesn't cover it.", "The remaining notes are on the crystal's structure and ground state.", "In a wide-gap oxide of Ti, V, Nb, Ta, Mo or W, the gap in r²SCAN is typically 0 to 15% below the measured edge of absorption, by our tests."], "caution": "Some of these results are doubtful; see the notes after them.", "values": {"sites": {"Sr": {"Vzz_1e21_V_per_m2": -1.35, "asymmetry": 0.0, "isotope": "87Sr", "quadrupole_coupling_size_MHz": 9.97, "highest_NQR_line_MHz": 1.66}, "Hf": {"Vzz_1e21_V_per_m2": 8.77, "asymmetry": 0.0, "isotope": "177Hf", "quadrupole_coupling_size_MHz": 714, "highest_NQR_line_MHz": 153}, "W": {"Vzz_1e21_V_per_m2": 0.159, "asymmetry": 0.0}, "O": {"Vzz_1e21_V_per_m2": 1.32, "asymmetry": 0.98, "isotope": "17O", "quadrupole_coupling_size_MHz": 0.819, "highest_NQR_line_MHz": 0.217}}}, "structure": {"cell": {"a": 5.354, "c": 10.536}, "sites": [["Sr", "2b", 0, 0, 0], ["Hf", "2c", "1/3", "2/3", 0.25], ["W", "2d", "2/3", "1/3", 0.25], ["O", "12i", 0.021, 0.3894, 0.6467]], "relaxed_in": "r²SCAN", "starting_structure": "a calculated one from the Alexandria database"}, "ground_state": {"method": "r²SCAN", "program": "dft", "energy_above_hull_meV_per_atom": 101, "magnetic_order": "none"}, "notes_on_the_results": {"notes": ["By Löwdin's projections, O's p orbital along the axis of Vzz holds 1.62 electrons, and the two across it 1.66 each on average. These counts move charge from anions to cations, so they compare only between sites with like neighbours, and to about 0.03 electron. In our tests an imbalance of under 0.2 electron followed the gradient poorly.", "Where the asymmetry is near 1, Vzz's sign and axis say little."]}, "run_times": {"this_property": ["r²SCAN single point with electric field gradients (18 atoms, 196 k-points): 14 s on 4 vCPUs (AMD EPYC).", "r²SCAN single point (18 atoms, 196 k-points): 19 s on 4 vCPUs (AMD EPYC).", "Together these used 2.2 vCPU-minutes."]}}